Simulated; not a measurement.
{"formula": "Tl3FeF6", "space_group": "P2_1/c", "property": "Bader charges", "method": {"name": "r²SCAN+U (U = 2.5 eV on Fe), with Bader's analysis of the density", "program": "our DFT code", "known_error": "In our tests on over 100 crystals, our DFT code's and VASP's mean charges of an element differed by 0.01 e in the median, and by about 0.3 e at most, in perchlorates, where our DFT code's match a calculation with all the electrons."}, "notes": ["A Bader charge is not an oxidation state: in a salt it's usually smaller, and in an alloy it also counts how the atoms share the space.", "Our own script averages the atoms' charges, and gives any maximum of the density on a bond between two like atoms of a non-metal or metalloid to those atoms.", "The values leave out spin–orbit coupling.", "The remaining notes are on the crystal's structure and ground state.", "In our tests on five chlorides and bromides, the gap in r²SCAN with a U was up to 1.5 eV too narrow. We have tested no fluoride, whose gap may be several eV too narrow.", "r²SCAN+U can choose the wrong magnetic order, or give one to a crystal that really has none."], "values": {"mean_charges_e": {"Tl": 0.88, "Fe": 2.12, "F": -0.79}, "mean_basin_volumes_Å3": {"Tl": 28.4, "Fe": 7.2, "F": 14.7}}, "structure": {"cell": {"a": 6.825, "b": 5.936, "c": 11.443, "beta": 128.75}, "sites": [["Tl", "2a", 0, 0, 0], ["Tl", "4e", 0.252, 0.0127, 0.7575], ["Fe", "2d", 0.5, 0, 0.5], ["F", "4e", 0.2018, 0.549, 0.7934], ["F", "4e", 0.352, 0.6768, 0.0703], ["F", "4e", 0.3583, 0.2215, 0.0097]], "relaxed_in": "r²SCAN+U (U = 2.5 eV on Fe)", "starting_structure": "a calculated one from the Alexandria database"}, "ground_state": {"method": "r²SCAN+U", "program": "our DFT code", "energy_above_hull_meV_per_atom": 0, "magnetic_order": "antiferromagnetic"}, "run_times": {"this_property": ["Our DFT code, r²SCAN+U single point with Bader charges (40 atoms, 60 k-points, spin-polarised): 2.9 min on 16 vCPUs (Intel Xeon)."]}}